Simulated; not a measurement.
{"formula": "CaNiO3", "space_group": "P6_3mc", "property": "spontaneous polarisation and its reversal", "method": {"name": "r²SCAN+U (U = 2.4 eV on Ni), by the Berry phase along a path from a relaxed non-polar structure, at 0 K", "program": "The DFT code, with our own scripts for that structure, the path, the branch and the barrier", "known_error": "In our tests on 22 ferroelectric phases, the polarisation at 0 K was typically 28% from the one measured at finite temperature and usually too high, by half or more in all five with barriers under 5 meV per atom. At worst it was 6.6 times the measured one in SrBi₂Ta₂O₉ and 3.5 times in Sn₂P₂S₆, or 1.9 and 2.3 times other published values, which we took up only after seeing those misses. No measurement tests the barrier or the field."}, "notes": ["The polarisation is the change from the reference, a non-polar structure halfway to the reversed crystal, on the one branch that the Berry phase follows over 6 points of a path from there to the crystal, which are interpolated and not relaxed. It is the charge that this route carries, and one that moves other atoms, or turns whole molecules, can give another size or the opposite sign.", "The reference was relaxed with its symmetry held, and is given with its own axes, origin and order of sites.", "The shifts of the crystal's sites run from the reference to the crystal, and are measured from the mean of the O atoms.", "The reference is the top of the path. Another route could be easier.", "The ideal field comes from the path's steepest slope of the energy against the polarisation, with the whole crystal turning over at once. Real crystals switch at far lower fields, by moving the walls between domains, if they don't break down first.", "Of five far references that were found, DFT was given only the one that a learned potential, PET-OMat, chose after relaxing each itself. No value here is the potential's.", "The remaining notes are on the crystal's structure and ground state.", "In a compound of low-spin Fe, Co or Ni without moments, the gap in r²SCAN+U can be too wide as well as too narrow."], "caution": "Some of these results are doubtful; see the notes after them.", "values": {"spontaneous_polarisation_μC_per_cm2": 46.3, "switching_barrier_upper_bound_meV_per_atom": 16.4, "polar_well_depth_upper_bound_meV_per_atom": -54.6, "ideal_switching_field_upper_bound_MV_per_cm": 7.8, "its_components_along_the_axes_μC_per_cm2": {"c": 46.4}, "quanta_between_branches_μC_per_cm2": {"c": 68.3}, "shifts_along_the_polarisation_Å": {"Ca": 0.57, "Ni": 0.02, "O": 0.0}, "reference_band_gap_eV": 1.61, "reference_energy_above_the_crystal_meV_per_atom": 16.4, "reference_structure": {"space_group": "P6_3/mmc", "cell": {"a": 5.166, "c": 4.72}, "sites": [["Ca", "2c", "1/3", "2/3", 0.25], ["Ni", "2a", 0, 0, 0], ["O", "6h", 0.8406, 0.6812, 0.25]]}}, "structure": {"cell": {"a": 5.205, "c": 4.783}, "sites": [["Ca", "2b", "1/3", "2/3", 0], ["Ni", "2a", 0, 0, 0.1343], ["O", "6c", 0.1569, 0.8431, 0.3804]], "relaxed_in": "r²SCAN+U (U = 2.4 eV on Ni)", "starting_structure": "a calculated one from the Materials Project"}, "ground_state": {"method": "r²SCAN+U", "program": "dft", "energy_above_hull_meV_per_atom": 66, "magnetic_order": "none"}, "notes_on_the_results": {"notes": ["The path has a gap at every point that was calculated.", "The search went on to far references, which take a large shear, or a shift of over 1.2 Å for some atom or 0.56 Å as a root mean square. Their paths' values are printed only for comparison, since a real crystal may well not switch by so long a route.", "A far one, in space group P6_322, lies 54.6 meV per atom below the crystal, which is lower than any near one, and so sets the depth of the polar well. Its unrelaxed path's barrier is 0.0 meV per atom from the crystal's side and 54.6 from that lower structure's, and it carries 21.9 μC/cm².", "A far reference lies below the crystal, so the crystal is at best metastable.", "The remaining notes are on the crystal's structure and ground state.", "The crystal's relaxation moved far from the starting structure.", "Another structure of this formula, one from our own calculations in space group P6_322, lies 55 meV per atom below the crystal."]}, "run_times": {"this_property": ["r²SCAN+U relaxation, 2 runs (10 atoms, 5×5×5 k-mesh): 8 s (6 steps) and 14 s (7 steps) on 4 vCPUs (AMD EPYC).", "r²SCAN+U single point, 2 runs (10 atoms, 392 k-points): 8 to 10 s each on 4 vCPUs (AMD EPYC).", "r²SCAN+U single point with band energies, 5 runs (10 atoms, 392 k-points): from 7 s (bands at 20 k-points) to 17 s (bands at 69 k-points) on 4 vCPUs (AMD EPYC), summing to 58 s.", "r²SCAN+U single point with Berry-phase polarisation, 15 runs (10 atoms, 7×7×7 k-mesh): 17 to 32 s each on 4 vCPUs (AMD EPYC), summing to 5.7 min.", "The learned potential PET-OMat, screening of polarisation-switching paths (10 atoms, 5 paths): 20 s on 4 vCPUs (AMD EPYC).", "Together these used 31 vCPU-minutes."]}}